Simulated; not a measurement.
{"formula": "Hf3Mn2Co7", "space_group": "R-3m", "property": "Bader charges", "method": {"name": "r²SCAN, with Bader's analysis of the density", "program": "our DFT code", "known_error": "In our tests on over 100 crystals, our DFT code's and VASP's mean charges of an element differed by 0.01 e in the median, and by about 0.3 e at most, in perchlorates, where our DFT code's match a calculation with all the electrons."}, "notes": ["Sites are numbered by element in the order of the structure's list, and are given only where an element's atoms differ by 0.05 e or more.", "A Bader charge is not an oxidation state: in a salt it's usually smaller, and in an alloy it also counts how the atoms share the space.", "Our own script averages the atoms' charges, and gives any maximum of the density on a bond between two like atoms of a non-metal or metalloid to those atoms.", "Electrons between the atoms, as in an electride, count as an atom's unless the density has a maximum there.", "The values leave out spin–orbit coupling.", "The remaining notes are on the crystal's structure and ground state.", "r²SCAN puts the magnetic metals Cr, Fe and Co too low in energy beside many of their compounds, so one that has been made can seem unstable, most of all where that element is among its competing phases.", "r²SCAN can give a metal moments that are too large, or that the real one lacks, and can choose the wrong order."], "structure": {"cell": {"a": 4.915, "c": 23.311}, "sites": [["Hf", "3a", 0, 0, 0], ["Hf", "6c", 0, 0, 0.1414], ["Mn", "6c", 0, 0, 0.3339], ["Co", "3b", 0, 0, 0.5], ["Co", "18h", 0.1647, 0.8353, 0.2475]], "relaxed_in": "r²SCAN", "starting_structure": "a calculated one from the Alexandria database"}, "values": {"mean_charges_e": {"Hf": 1.48, "Mn": 0.02, "Co": -0.64}, "charges_of_unlike_sites_e": {"Co1": -0.56, "Co2": -0.66}, "mean_basin_volumes_Å3": {"Hf": 14.0, "Mn": 12.6, "Co": 13.6}}, "ground_state": {"method": "r²SCAN", "program": "our DFT code", "energy_above_hull_meV_per_atom": 100, "magnetic_order": "ferromagnetic"}, "run_times": {"this_property": ["Our DFT code, r²SCAN single point with Bader charges (12 atoms, 500 k-points, spin-polarised): 45 s on 16 vCPUs (AMD EPYC)."]}}